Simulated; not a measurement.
{"formula": "Cs2SrNb2O7", "space_group": "C2/m", "property": "effective masses", "method": {"name": "r²SCAN without spin–orbit coupling or phonons, as the bare bands' conductivity masses, averaged over each edge's carriers at 300 K", "program": "The DFT code and BoltzTraP2 26.3.1", "known_error": "We have no test on bands as narrow as its holes', whose masses depend strongly on the functional, and whose real carriers often hop as small polarons, while in our tests the electrons' masses of 12 semiconductors were 8% off HSE06's."}, "notes": ["A carrier's mass is the harmonic mean over directions.", "The distance to the next band is the least at one k-point, among the states within 0.1 eV of the edge.", "Values are capped at 50 mₑ. A heavier mass is only rough, and the interpolation's noise can make it far too light.", "Coordinates of k are in the reciprocal axes of the conventional cell.", "The remaining notes are on the crystal's structure and ground state.", "The gap in r²SCAN is typically 20 to 30% too narrow, by our tests."], "values": {"electron_mass_mₑ": 0.59, "electron_masses_by_direction_mₑ": {"along a": 0.37, "along b": 0.41, "normal to the ab plane": "over 50"}, "electron_density_of_states_mass_mₑ": 1.3, "effective_density_of_conduction_states_at_300_K_per_cm3": 3.6e+19, "conduction_bottom_at": "Γ", "distance_to_the_next_conduction_band_eV": 0.08, "hole_mass_mₑ": 3.3, "hole_masses_by_direction_mₑ": {"along a": 2.2, "along b": 2.2, "normal to the ab plane": "over 50"}, "hole_density_of_states_mass_mₑ": 7.5, "effective_density_of_valence_states_at_300_K_per_cm3": 5.1e+20, "valence_top_at": "zone-boundary point k = (0, 1, 0)", "distance_to_the_next_valence_band_eV": 0.0}, "structure": {"cell": {"a": 5.715, "b": 5.71, "c": 12.297, "beta": 103.19}, "sites": [["Cs", "4i", 0.1918, 0, 0.3804], ["Sr", "2a", 0, 0, 0], ["Nb", "4i", 0.4019, 0, 0.8266], ["O", "2b", 0, 0.5, 0], ["O", "4i", 0.3389, 0, 0.6725], ["O", "8j", 0.1748, 0.2503, 0.8417]], "relaxed_in": "r²SCAN", "starting_structure": "a calculated one from the Alexandria database"}, "ground_state": {"method": "r²SCAN", "program": "dft", "energy_above_hull_meV_per_atom": 0, "magnetic_order": "none"}, "notes_on_the_results": {"notes": ["Electrons, whose edge lies at Γ: 0.37 mₑ along a, 0.41 along b and over 100000 normal to the ab plane, with a harmonic mean of 0.59. Their density-of-states mass, with all bands and valleys, is 1.27 mₑ. At the edge's own wavevector, the next band lies 0.09 eV higher. Among the states within 0.1 eV of the edge, that vertical distance falls to about 0.08 eV.", "Holes, whose edge lies at the zone-boundary point k = (0, 1, 0): 2.17 mₑ along a, 2.23 along b and 960 normal to the ab plane, with a harmonic mean of 3.30. Their density-of-states mass, with all bands and valleys, is 7.46 mₑ. At the edge's own wavevector, the next band lies 0.01 eV lower. Among the states within 0.1 eV of the edge, that vertical distance falls to zero."]}, "run_times": {"this_property": ["r²SCAN single point with band energies, 5 runs (12 atoms, 48 k-points): from 10 s (bands at 86 k-points) to 22 s (bands at 320 k-points) on 16 vCPUs (Intel Xeon), summing to 84 s.", "r²SCAN single point with band energies (12 atoms, 48 k-points, bands at 2 k-points): 6 s on 4 vCPUs (Intel Xeon).", "BoltzTraP2, band interpolation and Boltzmann transport (12 atoms, 6 bands, 600 irreducible k-points): 7 s on 4 vCPUs (AMD EPYC).", "Together these used 23 vCPU-minutes."]}}